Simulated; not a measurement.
{"formula": "K2NiCrSe4", "space_group": "Fddd", "property": "plasma frequency and Fermi velocity", "method": {"name": "r²SCAN+rVV10", "program": "The DFT code and BoltzTraP2 26.3.1", "known_error": "In our tests on 28 metals, its plasma frequencies missed the measured ones by 13% in the median and were mostly too high, most of all in the magnets Fe and FeSn, at 1.7 and 2.6 times the measured."}, "notes": ["BoltzTraP2 interpolated the bands from 313 irreducible k-points. The sums over the Fermi surface are at 300 K, without spin–orbit coupling. The plasma frequency is Drude's, unscreened. All electrons are taken to have one mean free path λ, which isn't calculated. Correlations that make electrons heavier are left out.", "These are the figures of the magnetic order that is given, and can change much with that order.", "The remaining notes are on the crystal's structure and ground state.", "Without a U, r²SCAN+rVV10 can turn an insulating sulfide or selenide with moments into a metal, as r²SCAN did GaV₄S₈ in our tests, though most such metals had no gap in HSE06 either.", "r²SCAN+rVV10 can give a metal moments that are too large, or that the real one lacks, and can choose the wrong order."], "structure": {"origin_choice": 2, "cell": {"a": 5.497, "b": 12.892, "c": 23.324}, "sites": [["K", "16g", 0.125, 0.125, 0.4454], ["Ni", "8a", 0.125, 0.125, 0.125], ["Cr", "8b", 0.125, 0.125, 0.625], ["Se", "32h", 0.1188, 0.2731, 0.9315]], "relaxed_in": "r²SCAN+rVV10", "starting_structure": "a calculated one from the Alexandria database"}, "values": {"plasma_frequency_eV": 1.28, "rms_fermi_velocity_1e5_m_per_s": 2.06, "resistivity_times_mean_free_path_1e-16_ohm_m2": 64.4, "lowest_plasma_frequency_eV": 0.4, "highest_plasma_frequency_eV": 1.73, "resistivity_times_mean_free_path_along_best_axis_1e-16_ohm_m2": 36.3, "resistivity_times_mean_free_path_along_worst_axis_1e-16_ohm_m2": 507, "spin_polarisation_of_current_percent": 100}, "ground_state": {"method": "r²SCAN+rVV10", "program": "dft", "energy_above_hull_meV_per_atom": 99, "magnetic_order": "ferrimagnetic", "kind_of_order_is_decided_in_this_method": false}, "notes_on_the_results": {"notes": ["The plasma frequency is 1.73 eV along a, 1.33 along b and 0.40 along c, with a root mean square of 1.28.", "The resistivity times λ is 36.3 × 10⁻¹⁶ Ω m² along a, 58.4 along b and 507 along c, with a harmonic mean of 64.4.", "The mean plasma frequency is 0.00 eV for the spin of the positive moments and 1.28 eV for the spin of the negative moments, which add in squares. In these sums the two spins have 0.00 and 0.38 states per eV and atom. With one relaxation time, the current's spin polarisation is 100%, in favour of the spin of the negative moments."]}, "run_times": {"this_property": ["r²SCAN+rVV10 single point with band energies, 5 runs (16 atoms, 320 k-points, spin-polarised): from 98 s (bands at 48 k-points) to 4.3 min (bands at 320 k-points) on 16 vCPUs (Intel Xeon), summing to 15 min.", "BoltzTraP2, band interpolation and Boltzmann transport, 3 runs (16 atoms, 13 bands): from 3 s (48 irreducible k-points) to 5 s (313 irreducible k-points) on 4 vCPUs (Intel Xeon), summing to 13 s.", "Together these used 3.9 vCPU-hours."]}}